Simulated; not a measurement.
{"formula": "Ba3Mg2Cu2P4", "space_group": "P-3m1", "property": "Bader charges", "method": {"name": "r²SCAN, with Bader's analysis of the density", "program": "our DFT code", "known_error": "In our tests on over 100 crystals, our DFT code's and VASP's mean charges of an element differed by 0.01 e in the median, and by about 0.3 e at most, in perchlorates, where our DFT code's match a calculation with all the electrons."}, "notes": ["Sites are numbered by element in the order of the structure's list, and are given only where an element's atoms differ by 0.05 e or more.", "A Bader charge is not an oxidation state: in a salt it's usually smaller, and in an alloy it also counts how the atoms share the space.", "Our own script averages the atoms' charges, and gives any maximum of the density on a bond between two like atoms of a non-metal or metalloid to those atoms."], "caution": "The crystal's structure or ground state is in some doubt; see the notes after the results.", "values": {"mean_charges_e": {"Ba": 1.32, "Mg": 1.6, "Cu": 0.0, "P": -1.79}, "charges_of_unlike_sites_e": {"P1": -1.32, "P2": -2.27}, "mean_basin_volumes_Å3": {"Ba": 26.5, "Mg": 6.6, "Cu": 17.6, "P": 34.4}}, "structure": {"cell": {"a": 4.276, "c": 16.753}, "sites": [["Ba", "1a", 0, 0, 0], ["Ba", "2c", 0, 0, 0.2706], ["Mg", "2d", "1/3", "2/3", 0.4442], ["Cu", "2d", "1/3", "2/3", 0.8645], ["P", "2d", "1/3", "2/3", 0.1353], ["P", "2d", "1/3", "2/3", 0.6018]], "relaxed_in": "r²SCAN", "starting_structure": "a calculated one, made by putting other elements into a structure from the Materials Project or the Crystallography Open Database and relaxing it with the learned potential PET-OMat"}, "ground_state": {"method": "r²SCAN", "program": "our DFT code", "energy_above_hull_meV_per_atom": 8, "magnetic_order": "none"}, "notes_on_the_results": {"notes": ["The remaining notes are on the crystal's structure and ground state.", "In r²SCAN, a gap as narrow as this crystal's is often half the real one, or less."]}, "run_times": {"this_property": ["Our DFT code, r²SCAN single point with Bader charges (11 atoms, 225 k-points): 21 s on 4 vCPUs (AMD EPYC)."]}}